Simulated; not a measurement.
{"film": "amorphous In–Ga–Zn oxide (In:Ga:Zn = 2:1:2)", "defect": "an oxygen vacancy", "method": "Plane-wave PAW DFT in VASP 6.6.1, with the potentials In_d, Ga_d_GW, Zn, O and H, at 450 eV, in a periodic amorphous cell of about 72 metal atoms, made self-consistent at the one k-point (¼, ¼, ¼). Each run begins with a rough one in PBEsol, which in a charged cell gives a BRMIX warning, as it starts from neutral atoms. Every run is a single point at a structure that r²SCAN relaxed in our DFT code, in a cell that a learned potential had quenched. A defect's structure is a minimum from a search about one site. It needn't be the lowest there, nor its charge the stable one. The cell has one defect for about 100 O, and a uniform background cancels any charge. Its O are matched to the perfect film's by the least movement, which also names any vacant site, and a distance from the defect is from the nearest of that site and its H. r²SCAN and LAK are meta-GGAs, and HSE06 is a screened hybrid. A quadrupole coupling, as NMR sees it, is C_Q = eQV_zz/h, where V_zz is the largest principal value in size of the electric field gradient at the nucleus, with the atoms at rest and no spin. η is that tensor's asymmetry, from 0 to 1, and near 1 the sign of C_Q means little. Q is 2.85783 for ²H, −25.58 for ¹⁷O, 772 for ¹¹⁵In, 107 for ⁷¹Ga and 122 for ⁶⁷Zn, in mb (Pyykkö, Mol. Phys. 116, 1328, 2018), the last good to 8%. The cores are frozen, so their polarisation is left out. The atoms described are any H, any hydroxyl's O, the nearest metal to any H on metal and, where electrons are trapped, the nearby metal or pair of metals whose spheres gain most s electrons in r²SCAN. Beside an H, those must also match the metals that hold the electrons in our DFT code. If that leaves no O or no metal, the most changed one is added, which is that within 4 Å whose 1s level the defect moves most, up or down. In, Ga and Zn count as bonded to O within 2.65, 2.35 and 2.5 Å, and to H within 2.45, 2.2 and 2.25, and H to O within 1.3.", "film's_making": "The film is modelled by 7 cubic, periodic and stoichiometric cells of 161 atoms, with no surface and no hydrogen of their own. A learned potential cooled each from a melt, at 10 K/ps from 1,900 to 700 K, at no pressure. 1 more of this film's cells was dropped for beginning to crystallise. r²SCAN relaxed the cells to zero pressure, though a cube keeps a shear stress of about 1 GPa, and aged them: it put a vacancy (neutral, and +2) or a proton at each O, or a hydride beside each metal atom, relaxed, undid that and relaxed again, and kept any form that was over 0.04 eV lower with no O–O or metal–metal bond. A wider search can still find lower ones. A sputtered or ALD film isn't made so, and its structure may differ.", "known_errors": "Against PySCF's r²SCAN with all electrons in 11 small molecules, the gradients at In, Ga and Zn were on average 10 to 12% too small with the usual potentials, and 2 to 4% with semicore ones, which free the next s and p shells. With either they were about 4% too small at O, and 3% too large at H. In four cells of amorphous InGaZnO₄, semicore potentials raised In's by 10%, Ga's by 9% and Zn's by 4%. No value here is corrected for that. In five defects' cells with the usual potentials, a cutoff of 600 eV or four k-points moved an element's in r²SCAN by under 1% on average. No larger cell was tried, and no second code has repeated a film.", "lab_check": "Against seven measured couplings of Zn, Ga and O in crystalline oxides and hydroxides, r²SCAN's median miss was 20%, which misses our bar of 15%, LAK's 20% and HSE06's 18%. r²SCAN's were 20 to 26% too small at three Ga, 43% at the one Zn, and up to 17% too large at three O. With semicore potentials, which we tried afterwards, its median miss was 18%. We found none at In or H, or in a film.", "series": "Quadrupole couplings: oxygen vacancies in amorphous In–Ga–Zn oxide (In:Ga:Zn = 2:1:2)", "cell": {"name": "cell 7, site 105", "atoms_with_no_defect": "In28 Ga14 Zn28 O91", "side_Å": 12.69, "film's_density_g/cm³": 6.03}, "charge": "0", "metals_about_the_vacant_site_in_the_perfect_film": "In2Zn", "atoms_within_4_Å_of_the_defect_or_described_below,_by_their_numbers_in_this_cell,_xyz_in_Å": "the vacant site: 0.00 0.00 0.00; In 3: -1.25 -0.73 -1.21; Zn 42: -1.43 -0.01 1.82; O 145: 1.49 1.90 -0.30; Zn 54: -0.30 2.48 -0.75; O 102: -1.82 1.40 -1.37; In 0: 2.70 0.11 -0.38; O 157: 1.98 -1.95 0.47; O 151: -0.14 -0.89 2.85; Zn 45: 0.76 -2.33 2.08; O 153: -3.10 -0.37 1.01; O 127: -1.59 1.80 2.31; O 84: 0.34 -2.66 -2.05; O 80: -0.40 -0.37 -3.36; O 123: 2.52 -0.35 -2.38; Ga 36: 1.15 -1.33 -3.07; Ga 39: 1.14 -3.52 -0.60; O 125: 3.38 1.11 1.43; Ga 33: 2.50 2.77 1.11; Zn 59: -0.63 3.38 1.84; O 144: 0.02 -3.78 0.95; In 23: -3.75 1.00 -0.53; O 154: -3.37 -1.21 -1.66", "about_this_form": ["In r²SCAN this form's highest filled level lies over the conduction edge or within 0.3 eV of it, so in a larger cell the band may take its electrons."], "nuclei": [{"nucleus": "¹⁷O of atom 127", "is": "the most changed O within 4 Å", "neighbours_(and_how_many_O_each_metal_has)": "Ga at 1.84 Å (4 O), Zn at 1.87 Å (3 O), Zn at 1.91 Å (4 O)", "from_the_defect_Å": 3.33, "in_the_perfect_film": "Ga at 1.90 Å (4 O), Zn at 1.96 Å (4 O), Zn at 2.02 Å (4 O), In at 2.42 Å (5 O)", "moved_from_there_Å": 0.55, "in_the_perfect_film_in_r²SCAN": {"C_Q_MHz": -1.76, "η": 0.53}, "C_Q_MHz": {"r²SCAN": 4.61, "LAK": 4.22, "HSE06": 4.82}, "η": {"r²SCAN": 0.47, "LAK": 0.52, "HSE06": 0.47}}, {"nucleus": "¹¹⁵In of atom 3", "is": "a metal with a share of the trapped electrons", "neighbours": "O at 2.21, 2.22, 2.34 and 2.64 Å; nearest metal Ga at 3.09 Å", "from_the_defect_Å": 1.89, "in_the_perfect_film": "O at 2.05, 2.09, 2.15, 2.25, 2.40 and 2.48 Å; nearest metal Ga at 3.10 Å", "moved_from_there_Å": 0.22, "s_electrons_gained_in_r²SCAN": 0.26, "in_the_perfect_film_in_r²SCAN": {"C_Q_MHz": -308, "η": 0.21}, "C_Q_MHz": {"r²SCAN": -191, "LAK": -201, "HSE06": -211}, "η": {"r²SCAN": 0.32, "LAK": 0.3, "HSE06": 0.31}}], "other_atoms_within_4_Å": {"columns": "the atom (and its neighbours), its distance from the defect in Å, C_Q in MHz in the perfect film in r²SCAN, the same here in r²SCAN, LAK and HSE06, and η here in r²SCAN", "rows": ["Zn 42 (3 O, was 4 O) 2.31 18.8 49.0 49.3 49.2 0.24", "O 145 (InGaZn, was In2GaZn) 2.43 -2.19 4.21 3.84 4.47 0.59", "Zn 54 (4 O) 2.61 -18.6 -18.4 -18.7 -19.2 0.94", "O 102 (In2Zn2) 2.67 -1.71 3.37 3.16 3.45 0.30", "In 0 (6 O, was 5 O) 2.72 127 301 297 315 0.50", "O 157 (InGa2Zn) 2.82 -1.93 2.18 2.07 2.31 0.40", "O 151 (InZn2) 2.99 5.00 5.27 4.79 5.48 0.46", "Zn 45 (4 O) 3.21 -19.3 -24.7 -24.9 -25.9 0.45", "O 153 (InGaZn, was In2GaZn) 3.29 -3.16 5.13 4.78 5.41 0.55", "O 84 (In2Ga2) 3.38 1.93 3.66 3.54 4.03 0.18", "O 80 (InGaZn2) 3.41 1.65 1.50 1.43 1.50 0.76", "O 123 (In2Ga) 3.48 5.66 5.09 4.64 5.38 0.38", "Ga 36 (4 O) 3.53 15.2 10.9 10.9 11.2 0.44", "Ga 39 (5 O) 3.75 -18.4 21.4 21.7 22.3 0.66", "O 125 (In2GaZn) 3.84 2.82 -1.61 -1.48 -1.66 0.12", "Ga 33 (5 O) 3.89 -14.5 -18.3 -18.5 -19.0 0.21", "Zn 59 (4 O) 3.90 29.7 27.5 27.8 27.9 0.66", "O 144 (Ga2Zn2) 3.90 1.66 1.83 1.87 1.81 0.21", "In 23 (6 O, was 5 O) 3.92 316 205 202 215 0.54", "O 154 (In2Zn2, was InZn2) 3.95 5.08 3.04 2.87 3.11 0.85"]}, "run_times": ["r²SCAN ground state, with core levels and field gradients, in VASP, 2 runs (160 to 161 atoms): 462 to 686 s each on 16 vCPUs (AMD EPYC, Intel Xeon).", "LAK ground state, with core levels and field gradients, in VASP (160 atoms): 1,085 s on 16 vCPUs (Intel Xeon).", "HSE06 ground state, with core levels and field gradients, in VASP (160 atoms): 2,784 s on 16 vCPUs (AMD EPYC)."]}